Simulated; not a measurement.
{"formula": "CaAuScTe3", "space_group": "Cmcm", "property": "orbital make-up of the electronic states", "method": {"name": "r²SCAN+rVV10, with Löwdin's projections of the states", "program": "our DFT code", "known_error": "In our tests on 61 crystals, our DFT code and VASP agreed within 0.05 eV on a centre and 1 point on a share nine times in ten, but another choice of orbitals often changes a share by 10 to 60% of itself, and typically moves a centre by 0.1 eV, or by 0.3 for an early metal's d and 0.7 for a metal's p."}, "notes": ["Our DFT code projects the states on free atoms' orbitals, made orthogonal by Löwdin's method, and our own script averages over energy, so counts and shares are approximate.", "A shell's centre is the mean energy of the middle 80% of its filled states, over all its element's atoms, and its marks are the means around their 10% and 90% points. Its count includes its share of the bonds, so a formally empty shell has one too.", "Energies are from the valence-band top, and states are counted down to −12 eV, or −17 for Sc 3d, Te 5s and Te 5p. A shell may have gaps between its marks, so its centre is a mean and needn't be a level. Weight in a distant band can pull a mark far out, and the centre too.", "The shares of the highest filled and the lowest empty state are means over any states that are degenerate with them. Those within 0.3 eV can differ, since a flatter band nearby can outweigh that state.", "The rest of the states lies in shells that aren't named, such as most elements' outer s, or in no orbital, as between the atoms. Most metals' empty p shells aren't projected on, so their neighbours' counts and shares take in part of that weight.", "The empty d shell of Ca is projected on for the shares, and not for the counts.", "The d shells of Ca and Sc are wide enough to take in part of the neighbours' states, so their weight in the filled states can be too high.", "These states are calculated without spin–orbit coupling, which would split Au 5d and Te 5p, and could mix or swap the make-up of the band edges.", "The remaining notes are on the crystal's structure and ground state.", "The ground state's two gaps alone don't show whether spin–orbit coupling has inverted the bands.", "Without spin–orbit coupling, a narrow gap in r²SCAN+rVV10 of a compound of Sb, Te, Hg or Tl can be too wide as well as too narrow.", "With spin–orbit coupling a gap in r²SCAN+rVV10 is usually too narrow, unless the bands are inverted, so it needn't be nearer the real one than the gap without."], "values": {"filled_shells": {"Au 5d": {"electrons_per_atom": 9.8, "centre_eV": -4.82, "lower_mark_eV": -5.7, "upper_mark_eV": -2.4}, "Sc 3d": {"electrons_per_atom": 1.7, "centre_eV": -2.76, "lower_mark_eV": null, "upper_mark_eV": -1.2}, "Te 5s": {"electrons_per_atom": 1.8, "centre_eV": -11.69, "lower_mark_eV": -12.2, "upper_mark_eV": -8.6}, "Te 5p": {"electrons_per_atom": 4.8, "centre_eV": -3.12, "lower_mark_eV": -5.5, "upper_mark_eV": -1.2}}, "shares_within_0.3_eV_of_the_valence_band_top_percent": {"Te 5p": 78, "Au 5d": 12, "Ca 3d": 4, "Sc 3d": 4, "the rest": 2}, "shares_within_0.3_eV_of_the_conduction_band_bottom_percent": {"Sc 3d": 75, "Ca 3d": 8, "Te 5p": 7, "Au 5d": 1, "Te 5s": 1, "the rest": 8}, "shares_of_the_highest_filled_state_percent": {"Te 5p": 84, "Au 5d": 10, "Ca 3d": 4, "the rest": 1}, "shares_of_the_lowest_empty_state_percent": {"Sc 3d": 73, "Ca 3d": 11, "Te 5p": 4, "Au 5d": 3, "Te 5s": 1, "the rest": 8}}, "structure": {"cell": {"a": 4.172, "b": 14.094, "c": 11.117}, "sites": [["Ca", "4c", 0, 0.2247, 0.25], ["Au", "4c", 0, 0.5354, 0.25], ["Sc", "4a", 0, 0, 0], ["Te", "4c", 0, 0.9044, 0.25], ["Te", "8f", 0, 0.3573, 0.5488]], "relaxed_in": "r²SCAN+rVV10", "starting_structure": "a calculated one from the Open Quantum Materials Database"}, "ground_state": {"method": "r²SCAN+rVV10", "program": "our DFT code", "energy_above_hull_meV_per_atom": 86, "magnetic_order": "none"}, "notes_on_the_results": {"notes": ["Part of Sc 3d lies far down, among the s bands, which pull its lower mark down to −7.5 eV, so that isn't given as a value."]}, "run_times": {"this_property": ["Our DFT code, r²SCAN+rVV10 single point with density of states, 2 runs (12 atoms, 147 k-points, 980-point k-mesh for the density of states): 32 to 36 s each on 16 vCPUs (AMD EPYC).", "Of these, the runs added for the analysis of the shells (methods run: r²SCAN+rVV10) used 8.5 vCPU-minutes.", "Of these, the runs added for the analysis of the band edges (methods run: r²SCAN+rVV10) used 9.6 vCPU-minutes.", "A calculation may also rest on runs that weren't added for it."]}}